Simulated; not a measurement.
{"formula": "NaNp2F9", "space_group": "Pnma", "property": "band gap", "method": {"name": "HSE06, without phonons or spin–orbit coupling", "program": "dft", "known_error": "We have no test on such magnets, and in our tests on four magnetic dioxides of actinides HSE06 missed the measured gap by 0.3 eV on average."}, "notes": ["Spin–orbit coupling, which is left out, splits a partly filled f shell, and may change this gap markedly.", "The remaining notes are on the crystal's structure and ground state.", "A partly filled 5f shell has several states in r²SCAN, and a calculation can end in one that is up to 0.1 eV per atom above the lowest, with another gap and another ranking of the magnetic orders.", "The ground state's moments on neptunium are the spins alone, without the orbital moments that spin–orbit coupling brings. The real moments on neptunium, and their order, may be quite different, or they may vanish.", "r²SCAN puts the filled 5f levels of neptunium too high and the empty ones too low, so the real gap may be much wider than r²SCAN's, as it was by 1.5 to 2 eV in our tests of three dioxides.", "r²SCAN can choose the wrong magnetic order, or give one to a crystal that really has none."], "caution": "The crystal's structure or ground state is in some doubt; see the notes after the results.", "structure": {"cell": {"a": 8.678, "b": 11.163, "c": 6.864}, "sites": [["Na", "4c", 0.1128, 0.25, 0.213], ["Np", "8d", 0.167, 0.0486, 0.6692], ["F", "4c", 0.1664, 0.25, 0.659], ["F", "8d", 0.0044, 0.6049, 0.5781], ["F", "8d", 0.0742, 0.5775, 0.2039], ["F", "8d", 0.1993, 0.1028, 0.9854], ["F", "8d", 0.216, 0.6103, 0.8627]], "relaxed_in": "r²SCAN", "starting_structure": "a measured one from the Crystallography Open Database"}, "values": {"band_gap_eV": 3.73, "gap_type": "direct", "valence_top_at": "Γ", "conduction_bottom_at": "Γ", "least_direct_gap_eV": 3.73, "band_gap_with_spin_orbit_eV": null}, "ground_state": {"method": "r²SCAN", "program": "dft", "energy_above_hull_meV_per_atom": 0, "band_gap_eV": 1.42, "band_gap_with_spin_orbit_eV": 1.25, "magnetic_order": "ferromagnetic", "kind_of_order_is_decided_in_this_method": false}, "notes_on_the_results": {"notes": ["Both edges belong to the majority spin.", "HSE06 with spin–orbit coupling isn't set up here for magnets. The change that the coupling makes in r²SCAN would leave a gap of 3.57 eV, but what it does to this partly filled shell there needn't hold in HSE06.", "The remaining notes are on the crystal's structure and ground state.", "The crystal's relaxation moved far from the starting structure.", "The magnetic order is undecided, since the lowest states are too close to rank with confidence.", "The gap depends on the order: in r²SCAN and on the same k-points, another state, with opposed spins and no net moment, has a gap that is 0.15 eV wider.", "The ground state's band edges weren't searched for again with spin–orbit coupling, so its gap with that may be too wide."]}, "run_times": {"this_property": ["HSE06 single point with band energies, 2 runs (48 atoms, 12 k-points, bands at 6 k-points, spin-polarised): 19 to 24 min each on 32 vCPUs (AMD EPYC).", "PBEsol+U single point, 2 runs (48 atoms, 4 k-points, spin-polarised): 48 to 96 s each on 4 vCPUs (AMD EPYC).", "PBEsol+U search for the lowest filling of the orbitals (48 atoms, 4 k-points, spin-polarised, light settings): 5.7 min on 4 vCPUs (AMD EPYC).", "Together these used 23 vCPU-hours."]}}